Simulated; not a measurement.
{"formula": "Ru", "space_group": "P6_3/mmc", "property": "relaxed structure and ground state", "method": {"name": "revPBE", "program": "dft", "in_general": "The crystal is relaxed with density functional theory in a plane-wave PAW code, using revPBE, a GGA functional, with spin. DFT starts from a learned potential's guess (PET-MAD or PET-OMat) where that lies near the starting structure, and from the starting structure too where the guess goes far. A few collinear magnetic orders are tried wherever a moment survives, and the relaxation keeps the starting symmetry unless such an order lowers it. All this is at 0 K, for perfectly ordered crystals, without zero-point energy, spin–orbit coupling, a Hubbard U or long-range dispersion forces."}, "values": {"volume_Å3_per_atom": 13.91, "density_g_per_cm3": 12.07, "formation_energy_eV_per_atom": 0.0, "band_gap_eV": 0.0, "magnetic_order": "none"}, "structure": {"cell": {"a": 2.731, "c": 4.305}, "sites": [["Ru", "2c", "1/3", "2/3", 0.25]], "relaxed_in": "revPBE", "starting_structure": "a measured one from the Crystallography Open Database", "before_relaxation": {"space_group": "P6_3/mmc", "cell": {"a": 2.706, "c": 4.282}, "sites": [["Ru", "2c", "1/3", "2/3", 0.25]]}}, "measured": ["Measured at an unlisted temperature: a = 2.706 Å and c = 4.282 Å (Zapiski Vserossijskogo Mineralogicheskogo Obshchestva 127, 41, 1998; COD 9017842). The relaxed volume is 2.4% larger."], "notes_on_the_results": {"notes": ["Relaxed Ru: space group P6_3/mmc, 2 atoms in the primitive cell, 13.91 Å³ per atom, 12.07 g/cm³", "Neighbours: Ru has 12 Ru (6 at 2.67 and 6 at 2.73 Å) [anticuboctahedron].", "Formation energy: 0.000 eV per atom, from hcp Ru (space group P6_3/mmc).", "Magnetism: no moments. No lower state came from starting with parallel or opposed spins.", "Band gap (revPBE): none, so it is a metal. The density of states at the Fermi level, averaged over about 0.1 eV, is 0.85 per eV per atom."]}, "run_times": {"this_calculation": ["revPBE single point, 7 runs: from 1 s (2 atoms, 2,560 k-points, light settings) to 13 s (4 atoms, 1,280 k-points, spin-polarised, light settings) on 4 vCPUs, summing to 35 s.", "revPBE relaxation, 2 runs (2 atoms): 9 s (3,888 k-points, 7 steps) and 9 s (9,216 k-points, 4 steps) on 4 vCPUs (AMD EPYC).", "revPBE single point with band energies (2 atoms, 1,764 k-points, bands at 502 k-points): 3 s on 4 vCPUs (AMD EPYC).", "Together these used 3.7 vCPU-minutes."]}}